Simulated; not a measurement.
{"series": "Ag on Ti's site in different crystals", "what_changes": "the host, in order of its band gap", "about": "These values are gathered from the members' own records, and the series may have further members that aren't given here. A pair of members is compared in the methods that have both. The methods disagree on it if two put it in opposite orders, each by more than any stated margin, and it's otherwise too close to tell if one is within that margin. Signs are counted likewise. A percentage is null where the mean size is within the margin. Agreement between methods doesn't show that they're right.", "quantities": [{"quantity": "the donor level, at which it stops being positive, in eV below the conduction-band bottom", "methods_and_checks": ["Each member is one guest atom in a supercell at one k-point, corrected for the cell's size, and usually by a larger cell in r²SCAN, which in narrow gaps has four. With VASP its structures were searched for in PBEsol and relaxed in r²SCAN, with rVV10 where that is named. The hybrids HSE06 and DD-RSH-CAM, in our DFT code, start mainly from those and from each other's, and r²SCAN's levels are set against HSE06's band edges, so the three aren't independent. Spin–orbit coupling is left out. Where an element has several sites, members may be on different ones. A value that isn't settled is left out, and the members' own records have further doubts. On 104 measured levels r²SCAN was 14% of the gap off on average, which passed our mark. It missed on 3d metals on a site and in Ge. On 105 measured levels HSE06 was 13% of the gap off on average, which passed our mark. It missed on 3d metals on a site, on interstitials and in Ge. On 98 measured levels DD-RSH-CAM was 16% of the gap off on average, which passed our mark. It missed on 3d metals on a site, on interstitials, in Ge, on single acceptors, on interstitial hydrogen and on 3d metals. The tests of the method as it's run here weren't blind: the calculation, and our rules for which values count, were refined after results on those cases had been seen, though nothing was fitted to them. In earlier blind tests against measurement, all three passed our mark on hydrogen and missed it on single donors, and r²SCAN passed it on 3d metals and missed it on single acceptors. A level in the gap is never negative, so the tally of signs says nothing here."], "members": [{"member": "TiO2 (P4_2/mnm)", "note": "It is (+1/−1) in HSE06 and DD-RSH-CAM. It was also given starting structures that our other runs suggested, which other members may have lacked.", "r²SCAN": 2.59, "HSE06": 2.47, "DD-RSH-CAM": 2.94}, {"member": "BaTiO3 (P4mm)", "note": "It is (+1/−1) in HSE06. It isn't settled in DD-RSH-CAM. The host is probably unstable at 0 K. It was also given starting structures that our other runs suggested, which other members may have lacked.", "r²SCAN": 2.64, "HSE06": 2.78}, {"member": "SrTiO3 (Pm-3m)", "note": "It is (+1/−1) in HSE06. The host is probably unstable at 0 K. It was also given starting structures that our other runs suggested, which other members may have lacked.", "r²SCAN": 2.17, "HSE06": 2.24, "DD-RSH-CAM": 2.75}, {"member": "TiO2 (I4_1/amd)", "note": "It is (+2/−1) in HSE06 and DD-RSH-CAM.", "r²SCAN": 2.4, "HSE06": 2.27, "DD-RSH-CAM": 2.74}, {"member": "BaTiO3 (R3m)", "note": "It was also given starting structures that our other runs suggested, which other members may have lacked.", "r²SCAN": 2.95, "HSE06": 3.06, "DD-RSH-CAM": 3.9}, {"member": "Pb2ZrTiO6 (R3m)", "note": "It is (+1/−1) in DD-RSH-CAM.", "r²SCAN": 3.28, "HSE06": 3.62, "DD-RSH-CAM": 4.18}], "agreement": {"margin": 0.05, "all methods": {"on_each_member's_sign": {"agree": 6, "disagree": 0}, "on_each_pair's_order": {"agree": 13, "disagree": 0, "too_close_to_tell": 2}}, "HSE06 against r²SCAN": {"on_each_member's_sign": {"agree": 6, "disagree": 0}, "on_each_pair's_order": {"agree": 13, "disagree": 0, "too_close_to_tell": 2}, "mean_difference": 0.0683, "mean_absolute_difference_as_percent_of_the_mean_size": 5.7, "mean_absolute_difference_in_changes_between_members_as_percent_of_their_mean_size": 43.7}, "DD-RSH-CAM against r²SCAN": {"on_each_member's_sign": {"agree": 5, "disagree": 0}, "on_each_pair's_order": {"agree": 9, "disagree": 0, "too_close_to_tell": 1}, "mean_difference": 0.624, "mean_absolute_difference_as_percent_of_the_mean_size": 23.3, "mean_absolute_difference_in_changes_between_members_as_percent_of_their_mean_size": 63.9}}}, {"quantity": "the acceptor level, at which it turns negative, in eV above the valence-band top", "methods_and_checks": ["Each member is one guest atom in a supercell at one k-point, corrected for the cell's size, and usually by a larger cell in r²SCAN, which in narrow gaps has four. With VASP its structures were searched for in PBEsol and relaxed in r²SCAN, with rVV10 where that is named. The hybrids HSE06 and DD-RSH-CAM, in our DFT code, start mainly from those and from each other's, and r²SCAN's levels are set against HSE06's band edges, so the three aren't independent. Spin–orbit coupling is left out. Where an element has several sites, members may be on different ones. A value that isn't settled is left out, and the members' own records have further doubts. On 104 measured levels r²SCAN was 14% of the gap off on average, which passed our mark. It missed on 3d metals on a site and in Ge. On 105 measured levels HSE06 was 13% of the gap off on average, which passed our mark. It missed on 3d metals on a site, on interstitials and in Ge. On 98 measured levels DD-RSH-CAM was 16% of the gap off on average, which passed our mark. It missed on 3d metals on a site, on interstitials, in Ge, on single acceptors, on interstitial hydrogen and on 3d metals. The tests of the method as it's run here weren't blind: the calculation, and our rules for which values count, were refined after results on those cases had been seen, though nothing was fitted to them. In earlier blind tests against measurement, all three passed our mark on hydrogen and missed it on single donors, and r²SCAN passed it on 3d metals and missed it on single acceptors. A level in the gap is never negative, so the tally of signs says nothing here."], "members": [{"member": "TiO2 (P4_2/mnm)", "note": "It is (+1/−1) in HSE06 and DD-RSH-CAM. It was also given starting structures that our other runs suggested, which other members may have lacked.", "r²SCAN": 0.99, "HSE06": 0.94, "DD-RSH-CAM": 1.17}, {"member": "BaTiO3 (P4mm)", "note": "It is (+1/−1) in HSE06. It isn't settled in DD-RSH-CAM. The host is probably unstable at 0 K. It was also given starting structures that our other runs suggested, which other members may have lacked.", "r²SCAN": 0.86, "HSE06": 0.57}, {"member": "SrTiO3 (Pm-3m)", "note": "It is (+1/−1) in HSE06. The host is probably unstable at 0 K. It was also given starting structures that our other runs suggested, which other members may have lacked.", "r²SCAN": 1.22, "HSE06": 1.09, "DD-RSH-CAM": 1.54}, {"member": "TiO2 (I4_1/amd)", "note": "It is (+2/−1) in HSE06 and DD-RSH-CAM.", "r²SCAN": 1.5, "HSE06": 1.4, "DD-RSH-CAM": 1.92}, {"member": "BaTiO3 (R3m)", "note": "It is (0/−2) in DD-RSH-CAM. It was also given starting structures that our other runs suggested, which other members may have lacked.", "r²SCAN": 1.07, "HSE06": 1.11, "DD-RSH-CAM": 1.77}, {"member": "Pb2ZrTiO6 (R3m)", "note": "It is (+1/−1) in DD-RSH-CAM.", "r²SCAN": 0.75, "HSE06": 0.42, "DD-RSH-CAM": 0.24}], "agreement": {"margin": 0.05, "all methods": {"on_each_member's_sign": {"agree": 6, "disagree": 0}, "on_each_pair's_order": {"agree": 14, "disagree": 1}}, "HSE06 against r²SCAN": {"on_each_member's_sign": {"agree": 6, "disagree": 0}, "on_each_pair's_order": {"agree": 14, "disagree": 0, "too_close_to_tell": 1}, "mean_difference": -0.143, "mean_absolute_difference_as_percent_of_the_mean_size": 14.7, "mean_absolute_difference_in_changes_between_members_as_percent_of_their_mean_size": 53.0}, "DD-RSH-CAM against r²SCAN": {"on_each_member's_sign": {"agree": 5, "disagree": 0}, "on_each_pair's_order": {"agree": 9, "disagree": 1}, "mean_difference": 0.222, "mean_absolute_difference_as_percent_of_the_mean_size": 38.5, "mean_absolute_difference_in_changes_between_members_as_percent_of_their_mean_size": 153.8}}}, {"quantity": "formation energy from the elements at 0 K, with the Fermi level in mid-gap, in eV", "methods_and_checks": ["The guest comes from its element at 0 K, and any atom that it replaces returns to its own, so no compound limits their chemical potentials. The Fermi level is in the middle of HSE06's gap, and each method has its own lowest charge there. The elements have r²SCAN's structures and magnetic orders in each method, but for weak moments and moves worth under 0.05 eV, and any change that r²SCAN found in a larger supercell is added in each. Unless it's noted otherwise, the r²SCAN and rev-vdW-DF2 values are VASP's, shifted by our DFT code's difference from it on single points in r²SCAN. The HSE06 value comes from the same code and supercells as its levels, with no dispersion forces. The rev-vdW-DF2 value comes from single points in VASP on r²SCAN's structures and spins, at each charge within 0.5 eV of the lowest in r²SCAN. HSE06's and rev-vdW-DF2's formation energies haven't been checked against measurements."], "members": [{"member": "TiO2 (P4_2/mnm)", "note": "HSE06's value rests on elemental Ti, and a hybrid is poorly suited to a metal with partly filled d bands. It was also given starting structures that our other runs suggested, which other members may have lacked.", "r²SCAN": 10.42, "HSE06": 10.8, "rev-vdW-DF2": 9.91}, {"member": "BaTiO3 (P4mm)", "note": "The charge in mid-gap is −2 in r²SCAN, −3 in HSE06, −2 in rev-vdW-DF2. HSE06's value rests on elemental Ti, and a hybrid is poorly suited to a metal with partly filled d bands. The host is probably unstable at 0 K. It was also given starting structures that our other runs suggested, which other members may have lacked.", "r²SCAN": 10.28, "HSE06": 10.22, "rev-vdW-DF2": 9.97}, {"member": "SrTiO3 (Pm-3m)", "note": "The charge in mid-gap is −1 in r²SCAN, −2 in HSE06, −1 in rev-vdW-DF2. HSE06's value rests on elemental Ti, and a hybrid is poorly suited to a metal with partly filled d bands. The host is probably unstable at 0 K. It was also given starting structures that our other runs suggested, which other members may have lacked.", "r²SCAN": 11.42, "HSE06": 11.69, "rev-vdW-DF2": 11.03}, {"member": "TiO2 (I4_1/amd)", "note": "The charge in mid-gap is −1 in r²SCAN, −2 in HSE06, −1 in rev-vdW-DF2. HSE06's value rests on elemental Ti, and a hybrid is poorly suited to a metal with partly filled d bands.", "r²SCAN": 11.85, "HSE06": 12.4, "rev-vdW-DF2": 11.45}, {"member": "BaTiO3 (R3m)", "note": "The charge in mid-gap is −2 in r²SCAN, −3 in HSE06, −2 in rev-vdW-DF2. HSE06's value rests on elemental Ti, and a hybrid is poorly suited to a metal with partly filled d bands. It was also given starting structures that our other runs suggested, which other members may have lacked.", "r²SCAN": 10.33, "HSE06": 10.22, "rev-vdW-DF2": 9.99}, {"member": "Pb2ZrTiO6 (R3m)", "note": "HSE06's value rests on elemental Ti, and a hybrid is poorly suited to a metal with partly filled d bands.", "r²SCAN": 9.53, "HSE06": 9.47, "rev-vdW-DF2": 8.93}], "agreement": {"margin": 0.1, "all methods": {"on_each_member's_sign": {"agree": 6, "disagree": 0}, "on_each_pair's_order": {"agree": 12, "disagree": 0, "too_close_to_tell": 3}}, "HSE06 against r²SCAN": {"on_each_member's_sign": {"agree": 6, "disagree": 0}, "on_each_pair's_order": {"agree": 13, "disagree": 0, "too_close_to_tell": 2}, "mean_difference": 0.162, "mean_absolute_difference_as_percent_of_the_mean_size": 2.2, "mean_absolute_difference_in_changes_between_members_as_percent_of_their_mean_size": 32.8}, "rev-vdW-DF2 against r²SCAN": {"on_each_member's_sign": {"agree": 6, "disagree": 0}, "on_each_pair's_order": {"agree": 12, "disagree": 0, "too_close_to_tell": 3}, "mean_difference": -0.425, "mean_absolute_difference_as_percent_of_the_mean_size": 4.0, "mean_absolute_difference_in_changes_between_members_as_percent_of_their_mean_size": 13.0}}}]}